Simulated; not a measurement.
{"formula": "Hg(ClO4)2·6H2O", "space_group": "P-3m1", "property": "band gap", "method": {"name": "HSE06, without phonons or spin–orbit coupling, but for the values that name the coupling", "program": "dft", "known_error": "In our tests on crystals of molecules or rare-gas atoms, HSE06's gap was 2 to 4.6 eV narrower than our G₀W₀'s and 3.8 narrower than one measured band gap, though 0.3 above one edge of absorption."}, "notes": ["The change that spin–orbit coupling makes to the gap is from HSE06 made self-consistent with it."], "structure": {"cell": {"a": 7.924, "c": 5.12}, "sites": [["Hg", "1a", 0, 0, 0], ["H", "12j", 0.0808, 0.3578, 0.2647], ["Cl", "2d", "1/3", "2/3", 0.8159], ["O", "2d", "1/3", "2/3", 0.0985], ["O", "6i", 0.1371, 0.8629, 0.2749], ["O", "6i", 0.4329, 0.5671, 0.7206]], "relaxed_in": "r²SCAN+rVV10", "starting_structure": "a calculated one from the Materials Project"}, "values": {"band_gap_eV": 5.64, "gap_type": "direct", "valence_top_at": "Γ", "conduction_bottom_at": "Γ", "least_direct_gap_eV": 5.64, "band_gap_with_spin_orbit_eV": 5.54, "least_direct_gap_with_spin_orbit_eV": 5.54}, "ground_state": {"method": "r²SCAN+rVV10", "program": "dft", "energy_above_hull_meV_per_atom": 79, "band_gap_eV": 4.24, "band_gap_with_spin_orbit_eV": 4.13, "magnetic_order": "none"}, "run_times": {"this_property": ["HSE06 single point with band energies (29 atoms, 36 k-points, bands at 2 k-points): 29 s on 16 vCPUs (AMD EPYC).", "HSE06 single point (29 atoms, 18 k-points): 11 s on 16 vCPUs (Intel Xeon).", "HSE06+SOC single point (29 atoms, 18 k-points): 66 s on 16 vCPUs (AMD EPYC).", "Together these used 28 vCPU-minutes."]}}